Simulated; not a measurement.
{"formula": "HfTiCN", "space_group": "R3m", "property": "Bader charges", "method": {"name": "r²SCAN, with Bader's analysis of the density", "program": "our DFT code", "known_error": "In our tests on over 100 crystals, our DFT code's and VASP's mean charges of an element differed by 0.01 e in the median, and by about 0.3 e at most, in perchlorates, where our DFT code's match a calculation with all the electrons."}, "notes": ["A Bader charge is not an oxidation state: in a salt it's usually smaller, and in an alloy it also counts how the atoms share the space.", "Our own script averages the atoms' charges, and gives any maximum of the density on a bond between two like atoms of a non-metal or metalloid to those atoms.", "Electrons between the atoms, as in an electride, count as an atom's unless the density has a maximum there.", "The values leave out spin–orbit coupling."], "structure": {"cell": {"a": 3.146, "c": 15.363}, "sites": [["Hf", "3a", 0, 0, 0], ["Ti", "3a", 0, 0, 0.4978], ["C", "3a", 0, 0, 0.7535], ["N", "3a", 0, 0, 0.2466]], "relaxed_in": "r²SCAN", "starting_structure": "a calculated one from the Materials Project"}, "values": {"mean_charges_e": {"Hf": 2.08, "Ti": 1.83, "C": -2.06, "N": -1.86}, "mean_basin_volumes_Å3": {"Hf": 10.6, "Ti": 8.1, "C": 13.0, "N": 12.2}}, "ground_state": {"method": "r²SCAN", "program": "our DFT code", "energy_above_hull_meV_per_atom": 53, "magnetic_order": "none"}, "run_times": {"this_property": ["Our DFT code, r²SCAN single point with Bader charges (4 atoms, 5,324 k-points): 28 s on 4 vCPUs (AMD EPYC)."]}}